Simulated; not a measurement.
{"step": "SiBr2CH3* → SiBrCH3* + Br*", "face": "C54-TiSi₂(131)", "about": "Part of a network of reactions for the thermal atomic layer deposition of TiSi2 on itself. The slab was cut from the crystal at rev-vdW-DF2's lattice (a = 4.805, b = 8.267, c = 8.541 Å), and is 7.5 Å thick, with its lowest 50% of atoms held and Si and Ti outermost. In rev-vdW-DF2 its surface energy is 10% above that of the lowest face that was tried, (111), at chemical potentials midway between those of the film's equilibria with its two neighbouring solids. In rev-vdW-DF2's tests of this slab with Cl, CO and an adatom, a finer k-mesh than the energies' moved an energy of adsorption by up to 0.01 eV (0.8%), a wider cell (where the site was the same) by 0.008 eV (0.5%), and more held layers by 0.01 eV (0.7%), where the percentages are of those energies' mean size. By rev-vdW-DF2's static energies this ending would take up more Si even at the film's Si-poor limit, so a lone fragment here binds to a face that would probably be partly covered. The film is taken to be this form of the crystal, though it may grow in another, or be amorphous.", "method": "Plane-wave PAW DFT in our DFT code. rev-vdW-DF2 made the structures and vibrations, from starts that learned potentials proposed, and r²SCAN+rVV10, optB88-vdW and RPBE are single points on those structures. optB88-vdW is close kin to rev-vdW-DF2, so their agreement shows little, and RPBE has no dispersion, so it binds large fragments too weakly. A star marks what is adsorbed. Each fragment is alone in its cell on a clean face, where a film that grows is crowded and rough. Energies are electronic, with no zero-point energy unless they say so. The slab is Ti24Si48, with its lowest 36 atoms held, in a cell of 1.11 nm² by 25 Å, with a dipole correction. Its k-mesh is 2×2 shifted for structures and 3×3 shifted for energies, which are extrapolated from a Gaussian smearing of 0.2 eV. Each energy had a search for lower electronic states. rev-vdW-DF2's also tested for a magnet, and the other methods have spin only where it found one. Wavenumbers are with the slab held still, so by the reduced mass the stretch of a bond to one of its atoms is too low, by up to about half where that atom is much the lighter. Reactants and products are each at their lowest found, and apart, from runs that aren't among those timed here. Atoms count as bonded within 1.22 times the sum of their covalent radii plus 0.1 Å, and hollows of different stacking aren't told apart.", "search": "The learned potential PET-MAD began 18 scans and 40 guesses with the bonds half made, and refined the lowest, which it also tried at 24 other places. Another learned potential climbed from 32 copies of the lowest tops. DFT tried 2 of the lowest paths, and a lower one may exist. Moves between sites and conformers are taken to be faster than the step. One calculator jumped between all these structures, which is the likely cause of any warning on its trajectory's energy.", "known_errors": ["Against 15 barriers of small molecules on Ru, Rh, Ir and NiAl, derived from measurements (three are those of functionals that match molecular beams, one of them RPBE), the mean absolute error was 0.41 eV (46% of the mean size) in rev-vdW-DF2, 0.50 (55%) in r²SCAN+rVV10, 0.35 (39%) in optB88-vdW and 0.16 (18%) in RPBE. On average rev-vdW-DF2 put the 7 from the gas 0.56 eV (77%) too low, the 5 splittings on the surface 0.29 eV (31%) too low and the 3 recombinations 0.28 eV (22%) too high. In rev-vdW-DF2, 29 differences between them of over 0.2 eV (0.87 on average) were 58% off, and 86% had the right sign. So rev-vdW-DF2 missed our pass mark (0.2 eV and 25%, with differences under 50% off and 85% right in sign). RPBE met it. Trends between faces are barely tested. No measured case had a halogen, a precursor or a large ligand, or was on Mo or a silicide.", "A random 162 steps were searched again on PET-MAD alone, about three times as hard and from another seed. In rev-vdW-DF2 its top was over 0.1 eV lower (about 14% of a typical barrier) in 24, and that much higher in 11. Only 10 of the lower ones were converged saddles that lead to the products, and those were at most 0.5 eV lower.", "As a test of the program alone, VASP made r²SCAN+rVV10 single points on the same structures for 1099 steps of smaller fragments without spin. Its barriers differed from our DFT code's by a mean 0.004 eV (0.6% of their mean size), and by at most 0.03."], "outcome": "The top is a saddle that was converged on DFT's forces, with a negative curvature along its mode. DFT relaxations from its two sides gave the structures before and after it. Those could stop at 0.05 eV/Å, so either may be a shelf and no true minimum.", "top_above_the_reactants_eV": {"rev-vdW-DF2": 0.02, "r²SCAN+rVV10": 0.04, "optB88-vdW": 0.02, "RPBE": 0.04, "range": "0.02 eV, of values near zero (0.02 eV without RPBE)"}, "reaction_energy_eV": {"rev-vdW-DF2": -0.33, "r²SCAN+rVV10": -0.38, "optB88-vdW": -0.37, "RPBE": -0.43, "range": "0.10 eV, 26% of their mean size (0.05 eV without RPBE)", "signs": "agree"}, "rates": {"about": "By transition-state theory, at kT/h over the highest in free energy of the top and the two sides, with no tunnelling, diffusion or count of equivalent paths. Where two fragments meet, a constant is per site, and is to be multiplied by both coverages. The adsorbate's atoms vibrate harmonically on a rigid slab, with imaginary modes and those under 50 cm⁻¹ raised to that, which understates the entropy of what is loosely bound.", "°C": [200, 300, 400], "forward": {"rev-vdW-DF2_zero_point_change_to_the_top_eV": -0.01, "rev-vdW-DF2_prefactor_over_the_top_at_300_°C_per_s": "3.6e+12", "log10_rate_constant_per_s": {"rev-vdW-DF2": [12.4, 12.4, 12.5], "r²SCAN+rVV10": [12.2, 12.3, 12.3], "optB88-vdW": [12.5, 12.5, 12.5], "RPBE": [12.2, 12.3, 12.3], "range": [0.3, 0.2, 0.2], "range_without_RPBE": [0.3, 0.2, 0.2]}}, "backward": {"rev-vdW-DF2_zero_point_change_to_the_top_eV": -0.01, "rev-vdW-DF2_prefactor_over_the_top_at_300_°C_per_s": "1.7e+12", "log10_rate_constant_per_s": {"rev-vdW-DF2": [8.6, 9.2, 9.7], "r²SCAN+rVV10": [7.8, 8.6, 9.2], "optB88-vdW": [8.2, 9.0, 9.5], "RPBE": [7.3, 8.1, 8.8], "range": [1.3, 1.1, 0.9], "range_without_RPBE": [0.8, 0.6, 0.5]}}}, "in_rev-vdW-DF2": {"apart": {"SiBr2CH3*": "Si to 1 Si and 2 Ti; Br to 1 Ti (×2)", "Br*": "Br to 1 Ti", "SiBrCH3*": "Si to 1 Si and 2 Ti; Br to 1 Ti"}, "along_the_path": {"before": {"eV_against_the_top_on_the_structures_mesh": -0.02, "parting_Si5–Br7_Å": 2.55, "bonded": "Si to 1 Si and 2 Ti; Br to 1 Ti (×2)"}, "top": {"eV_against_the_top_on_the_structures_mesh": 0.0, "parting_Si5–Br7_Å": 2.89, "bonded": "Si to 1 Si and 2 Ti; Br to 1 Ti (×2)"}, "after": {"eV_against_the_top_on_the_structures_mesh": -0.37, "parting_Si5–Br7_Å": 4.96, "bonded": "Si to 1 Si and 2 Ti; Br to 1 Ti (×2)"}}, "at_the_top": {"bonds_to_the_slab_Å": {"Si5–Ti(s)": [2.46, 3.05], "Si5–Si(s)": [2.91], "Br6–Ti(s)": [2.52], "Br7–Ti(s)": [2.56]}, "own_bonds_Å": {"C1–H2": 1.1, "C1–H3": 1.1, "C1–H4": 1.1, "C1–Si5": 1.88, "Si5–Br6": 2.6, "Si5–Br7": 2.89}, "bader_charge_e": -0.82, "bader_charges_e": {"C1": -0.72, "H2": 0.04, "H3": 0.03, "H4": 0.04, "Si5": 0.91, "Br6": -0.56, "Br7": -0.56}, "work_function_eV": {"clean": 4.38, "with_it": 4.47}, "d_band_centre_of_the_bonded_atoms_when_clean_eV": 1.04, "largest_move_of_a_slab_atom_Å": 0.15, "wavenumbers_cm-1": "72i 42 52 59 80 115 136 143 155 168 188 244 669 727 758 1210 1387 1390 2940 3017 3046", "structure_Å": "C1 0.00 0.00 3.45; H2 1.04 0.29 3.66; H3 -0.07 -1.10 3.44; H4 -0.65 0.40 4.24; Si5 -0.47 0.62 1.74; Br6 -0.69 3.08 2.55; Br7 -3.28 0.42 2.37; Ti(s) 0.21 0.22 -0.59; Ti(s) -0.67 3.14 0.03; Si(s) -1.84 -1.19 -0.09; Ti(s) -4.29 -0.05 0.07"}}, "run_times": ["a search for a fragment's poses with the learned potential PET-MAD (79 atoms): 673 s on 16 vCPUs (Intel Xeon).", "a search for a step's saddles with the learned potential PET-MAD (79 atoms): 1,217 s on 16 vCPUs (AMD EPYC).", "rev-vdW-DF2 search for a saddle and its ends in our DFT code, with the learned potential PET-MAD choosing the steps, 2 runs (79 atoms): 265 to 333 s each on 16 vCPUs (AMD EPYC).", "rev-vdW-DF2 relaxation of a slab in our DFT code (72 atoms): 31 s on 16 vCPUs (AMD EPYC).", "rev-vdW-DF2 single point on a slab in our DFT code, with a search for lower electronic states, 3 runs (72 to 79 atoms): 14 to 433 s each on 16 vCPUs (AMD EPYC, Intel Xeon).", "r²SCAN+rVV10 single point on a slab in our DFT code, with a search for lower electronic states, 2 runs (72 to 79 atoms): 103 to 104 s each on 16 vCPUs (AMD EPYC).", "optB88-vdW single point on a slab in our DFT code, with a search for lower electronic states, 2 runs (72 to 79 atoms): 31 to 35 s each on 16 vCPUs (AMD EPYC).", "RPBE single point on a slab in our DFT code, with a search for lower electronic states, 2 runs (72 to 79 atoms): 40 to 42 s each on 16 vCPUs (Intel Xeon).", "searches for saddles and their ends with a learned potential, and not DFT (79 atoms): 22 s on one shared H100.", "rev-vdW-DF2 force constants of an adsorbate by finite differences in our DFT code, 2 runs (79 atoms): 420 to 500 s each on 16 vCPUs (Intel Xeon)."]}